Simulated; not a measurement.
{"material": "Pm-3m CuAu₃(111) on Fm-3m Ir(111)", "family": "joints between two conductors", "design": {"substrate": "Ir", "film": "CuAu3", "fit": 1}, "method": "One abrupt interface between two stoichiometric slabs in vacuum, at 0 K, with the film strained to the substrate. Indices are on the axes of each space group's standard setting. Each crystal was relaxed beforehand in r²SCAN+rVV10 in VASP. The learned potential PET-MAD ranked its faces and endings, and with D3 chose the arrangement, and but for magnetic metals and some other magnets set the film's thinning and inner displacements and each slab's far face, which DFT holds as they are. r²SCAN+rVV10 in our DFT code (PAW, 480 eV, dipole correction) relaxed up to 6 Å on each side of the interface, and the same atoms of each slab alone, for up to three pairs of endings. The values are those of the pair with the highest work of separation less the cost of its two cuts, which is the potential's less what the bare slabs gain in DFT.", "check_against_measurements": {"summary": "The works were compared with published values for 30 pairs. The 6 pairs of solid elements, whose values rest on estimated surface energies, were 0.27 J/m² off (root mean square), but the 24 of a metal on a carbide, nitride or boride, mostly measured as liquid drops and then raised by 28% (the median by which the solid metals' calculated surface energies exceed their liquids' measured surface tensions), were 1.3 J/m² too high on average, and their differences hardly beat predicting none (1.15 against 1.26 J/m²). The work functions of 41 faces, nearly all of elements, were 0.31 eV off, and 0.11 eV too low on average. Works between other compounds, and the distance, are unchecked. About a fifth of the library was added after this comparison: most of its magnets, ordered alloys and semimetals, every crystal of over 24 atoms, and those with Pr, Nd or a noble gas.", "properties": {"work of separation": {"bar": "missed, with an error in a change of 1.18 J/m², against a bar of 0.45 and 1.44 for predicting no change", "least_change_taken_as_resolved": "1.45 J/m²"}, "contact potential": {"bar": "missed, with an error in a change of 0.41 eV, against a bar of 0.30 and 0.82 for predicting no change", "least_change_taken_as_resolved": "0.45 eV"}}}, "warnings": ["Nothing tests how far the two crystals would react in time, or whether this interface could be grown. Other faces, endings or oxygen contents can give very different values."], "substrate": {"formula": "Ir", "space_group": "Fm-3m", "lattice_lengths_A": [3.833, 3.833, 3.833], "face": "(111)", "cells_in_the_ending": 1, "outer_planes_before_relaxing": "Ir, Ir at 2.2 Å", "bare_work_function_eV": 5.63}, "film": {"formula": "CuAu3", "space_group": "Pm-3m", "lattice_lengths_A": [3.999, 3.999, 3.999], "face": "(111)", "cells_in_the_ending": 1, "outer_planes_before_relaxing": "CuAu₃, CuAu₃ at 2.3 Å", "on_the_relaxed_bare_face": "each element's outermost atom lies at a depth of 0.0 Å for Au and 0.2 Å for Cu", "note": "The lattice lengths are the unstrained crystal's, and the bare levels the strained film's.", "bare_work_function_eV": 5.34}, "fit": "1 cell of CuAu₃(111) on 4 of Ir(111), with [1-10] along [10-1], in 25.4 Å² and 44 atoms; the film is strained by −4.2% and −4.2% in the plane and +4.9% along its normal", "values": {"work_of_separation_J_per_m2": 3.42, "shortest_distance_across_A": 2.71, "contact_potential_eV": -0.3}, "standard_errors": {}, "definitions": {"work_of_separation_J_per_m2": "The energy to part the interface into two relaxed slabs, with the film still strained.", "shortest_distance_across_A": "The shortest distance between an atom of the substrate and one of the film.", "contact_potential_eV": "The film's work function less the substrate's, on the bare faces that join."}, "search": ["the learned potential PET-MAD, with D3's dispersion, relaxed 32 placings, and has a work of separation of 3.50 J/m² for this one", "CuAu₃ ends, before relaxing and in one cell of its face, in CuAu₃, CuAu₃ at 2.3 Å"], "other_endings": [], "bonding": "shortest distance across 2.71 Å (Cu–Ir, the film's atom first); contacts within 1.17 times their covalent radii and 0.7 Å of both atoms' shortest: Cu–Ir 11.8 per nm² at 2.71–2.72 Å, Au–Ir 35.4 per nm² at 2.84–2.87 Å", "structure": {"cell_A": [[5.42, 0.0, 0.0], [-2.71, 4.694, 0.0], [0.0, 0.0, 38.4]], "symbols": "Ir Ir Ir Ir Ir Ir Ir Ir Ir Ir Ir Ir Ir Ir Ir Ir Ir Ir Ir Ir Ir Ir Ir Ir Cu Au Au Au Cu Au Au Au Cu Au Au Au Cu Au Au Au Cu Au Au Au", "substrate_atoms": 24, "positions_from_the_learned_potential_A": [[1.36, 0.78, 7.65], [0.0, 1.56, 9.82], [0.0, 0.0, 12.02], [1.35, 0.79, 14.26], [-0.0, 1.57, 16.46], [2.71, 4.69, 18.65], [0.0, 3.13, 7.65], [-1.35, 3.91, 9.82], [-1.36, 2.35, 12.02], [-0.0, 3.13, 14.26], [-1.36, 3.91, 16.46], [4.06, 2.35, 18.65], [4.07, 0.78, 7.65], [2.71, 1.56, 9.82], [2.71, -0.0, 12.02], [4.06, 0.79, 14.26], [2.71, 1.57, 16.46], [2.71, 0.0, 18.61], [2.71, 3.13, 7.65], [1.36, 3.91, 9.82], [1.36, 2.35, 12.02], [2.71, 3.13, 14.26], [1.36, 3.91, 16.46], [1.36, 2.36, 18.65], [-0.03, 1.59, 30.5], [-1.39, 3.93, 30.75], [1.33, 3.93, 30.75], [2.68, 1.59, 30.75], [2.68, 3.16, 28.23], [4.03, 0.8, 28.21], [1.33, 0.8, 28.22], [-0.03, 3.16, 28.21], [2.68, 0.02, 25.79], [1.32, 2.37, 25.79], [4.03, 2.37, 25.79], [5.39, 0.02, 25.79], [-0.02, 1.6, 23.39], [-1.37, 3.94, 23.38], [1.34, 3.94, 23.38], [2.69, 1.59, 23.37], [2.71, 3.14, 20.86], [4.07, 0.8, 21.01], [1.35, 0.79, 21.0], [-0.0, 3.13, 21.01]], "relaxed_positions_A": [[1.36, 0.78, 7.65], [0.0, 1.56, 9.82], [0.0, 0.0, 12.02], [1.35, 0.79, 14.24], [-0.01, 1.57, 16.44], [2.69, 4.7, 18.63], [0.0, 3.13, 7.65], [-1.35, 3.91, 9.82], [-1.36, 2.35, 12.02], [-0.01, 3.13, 14.24], [-1.37, 3.92, 16.45], [4.04, 2.36, 18.63], [4.07, 0.78, 7.65], [2.71, 1.56, 9.82], [2.71, 0.0, 12.02], [4.06, 0.79, 14.24], [2.7, 1.58, 16.45], [2.69, 0.01, 18.61], [2.71, 3.13, 7.65], [1.36, 3.91, 9.82], [1.36, 2.35, 12.02], [2.7, 3.13, 14.24], [1.34, 3.92, 16.46], [1.34, 2.36, 18.63], [0.02, 1.56, 30.5], [-1.34, 3.9, 30.75], [1.38, 3.9, 30.75], [2.73, 1.56, 30.75], [2.73, 3.13, 28.24], [4.08, 0.78, 28.22], [1.38, 0.77, 28.22], [0.02, 3.13, 28.22], [2.73, -0.01, 25.79], [1.38, 2.34, 25.79], [4.09, 2.34, 25.79], [5.44, -0.01, 25.79], [0.01, 1.57, 23.38], [-1.35, 3.92, 23.39], [1.36, 3.92, 23.38], [2.72, 1.57, 23.39], [2.68, 3.15, 20.84], [4.04, 0.8, 21.0], [1.32, 0.8, 21.0], [-0.03, 3.14, 21.0]], "largest_force_eV_per_A": 0.026}, "run_times": ["structure search with the learned potential PET-MAD and D3 (44 atoms): 81 s on 16 vCPUs (AMD EPYC).", "r²SCAN+rVV10 relaxation of a slab in our DFT code, 3 runs (20 to 44 atoms): 20 to 178 s each on 16 vCPUs (AMD EPYC, Intel Xeon).", "r²SCAN+rVV10 single point of a slab in our DFT code, 3 runs (20 to 44 atoms): 61 to 290 s each on 16 vCPUs (Intel Xeon)."]}